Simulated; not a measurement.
{"formula": "VAuGa", "space_group": "P2_1/m", "property": "Mössbauer parameters", "of": {"nucleus": "197Au"}, "method": {"name": "r²SCAN", "program": "dft", "known_error": "Those of linear gold(I) were 11 to 38% too small, and those of square-planar gold(III) up to 1.9 mm/s off, most of all where the measured one is near zero. These runs use the DFT code's usual PAW data, as the ground state did."}, "notes": ["The hyperfine field rests on the calculated magnetic order, leaves out its orbital and dipolar parts, which can be as large, and isn't given as a value. It has hardly been tested at this nucleus, and may be several times off.", "Spin–orbit coupling is left out, which can move the gradients at and beside Au. In our tests it moved some heavy elements' by next to nothing, and Bi's in Bi₂Se₃ by over half.", "The gradients are those of the magnetic state, whose order, uneven filling of the orbitals or slight distortion can give a site a gradient or an asymmetry that the structure's symmetry forbids.", "The line was fitted to shifts from −1.47 to +2.45 mm/s, so one outside that range may be further off.", "The remaining notes are on the crystal's structure and ground state.", "r²SCAN's large moments on V made several metals' volumes over 5% too large in our tests."], "caution": "The crystal's structure or ground state is in some doubt; see the notes after the results.", "values": {"sites": {"Au": {"isomer_shift_mm_per_s": null, "quadrupole_splitting_mm_per_s": -2.02, "Vzz_1e21_V_per_m2": -18.8, "asymmetry": 0.31, "Vzz_axis": "towards a neighbouring Ga", "contact_hyperfine_field_T": null}}}, "structure": {"cell": {"a": 4.055, "b": 3.621, "c": 6.55, "beta": 101.96}, "sites": [["V", "2e", 0.2458, 0.25, 0.498], ["Au", "2e", 0.8379, 0.25, 0.8292], ["Ga", "2e", 0.6566, 0.25, 0.1917]], "relaxed_in": "r²SCAN", "starting_structure": "a calculated one from the Alexandria database"}, "ground_state": {"method": "r²SCAN", "program": "dft", "energy_above_hull_meV_per_atom": 0, "magnetic_order": "antiferromagnetic"}, "notes_on_the_results": {"notes": ["The parameters are for atoms at rest. Velocities are for the γ ray of 77.3 keV. The splitting has the sign of eQVzz, for the ground level's tabulated quadrupole moment Q of +547 mb (Stone, IAEA, INDC(NDS)-0833, 2021).", "At Au the isomer shift comes out as +3.38 mm/s.", "At Au the calculation gives a contact hyperfine field of size 14.6 T.", "By Löwdin's projections in the DFT code, Au's d orbitals hold 9.55 electrons, and dxy + dx²−y² − (dxz + dyz)/2 − dz² is +0.02, with z along the axis of Vzz. These counts move charge from anions to cations, so they compare only between sites with like neighbours, and to about 0.03 electron. A positive imbalance makes Vzz more positive, but uneven p orbitals, which aren't counted, often outweigh it.", "The isomer shift is against a source in Pt, from the density at the nucleus by a straight line that is fitted to the measured shifts of 12 sites. It misses those by nearly a fifth of their range, so the shift isn't given as a value.", "The remaining notes are on the crystal's structure and ground state.", "Only some starts reach its moments, and DFT often gives such a metal moments that the real one lacks, so this one's may not be real."]}, "run_times": {"this_property": ["r²SCAN single point with electric field gradients (6 atoms, 4,160 k-points, spin-polarised): 2.7 min on 16 vCPUs (Intel Xeon).", "r²SCAN single point with electric field gradients on a coarser k-mesh as a check (6 atoms, 2,016 k-points, spin-polarised): 2.4 min on 16 vCPUs (Intel Xeon).", "r²SCAN single point (6 atoms, 910 k-points, spin-polarised): 74 s on 16 vCPUs (Intel Xeon).", "Together these used 1.7 vCPU-hours."]}}